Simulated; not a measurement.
{"property": "XPS core-level shifts at a defect", "host": "hexagonal La₂O₃", "formula": "La2O3", "space_group": "P-3m1", "defect": "Si on a site of La next to an interstitial H", "symbol": "Si_La–H_i(-2)", "charge": -2, "series": ["Core-level shifts of Si in hexagonal La₂O₃", "Core-level shifts of the host's atoms around a guest on a site of La next to an interstitial H in hexagonal La₂O₃"], "method": "Every value is calculated by DFT, and not measured, in the plane-wave PAW program VASP 6.6.1. The cell has 120 sites, on a lattice from r²SCAN in our DFT code, with one mean-value k-point, a cutoff of 410 eV and the PAW files H, La, O and Si_GW. The start is the lowest state of this charge in an earlier search of many sites, shapes and spins, in r²SCAN and HSE06. Its relaxation is in the meta-GGA r²SCAN, as a closed shell. That state's bonds, charges and core levels are used to choose at most three atoms, within 5.5 Å of the defect. On that structure, r²SCAN, the screened hybrid HSE06 and the GGA PBEsol give each one's binding energy as the difference of two total energies (ΔSCF), without and with a whole core hole. Its electron leaves the cell, the valence electrons relax, and the atoms and the other core electrons are held. The hole has no spin, and there is no spin–orbit coupling. Such an energy holds a constant of the PAW file, so only its shift is given, from a reference in the same supercell. Our own code aligns each cell with the perfect one by its far atoms' core levels, and takes out the potential of a charged defect's images, as Kumagai and Oba's point charges (Phys. Rev. B 89, 195205) in the crystal's calculated static permittivity. Bader charges are from critic2, with the smooth valence density summed in the whole density's basins, so they can differ from all-electron ones. The warm-ups start from neutral atoms' density, which in a charged cell draws a harmless warning from VASP's mixer (BRMIX).", "definitions": "A positive shift is to a higher binding energy. It's that between two peaks of one sample, with one Fermi level, in the limit of few defects. A defect that moves the Fermi level also moves all the peaks together, which isn't counted. A charged defect's own potential is counted, with no screening by free carriers or by a nearby defect of the other sign. The initial-state part is from the Kohn–Sham core level in the ground state, and the screening part is the rest, which is negative where the electrons screen the hole better than at the reference. The final state is the one that an SCF with a closed shell reached, and there are no satellites, widths or intensities. Few atoms lie beside a dilute defect, so a shift doesn't show that its peak could be seen. A small v is a vacancy.", "lab_check": "This method missed its lab check, whose mark was a mean miss of 25%. On 36 shifts of a host's atom with one or two known bonds changed, r²SCAN's mean miss was 0.63 eV, or 56% of the measured shifts' mean size (59% in HSE06 and 52% in PBEsol). Of the 34 that were measured at 0.3 eV or more, it gave 33 the right sign and 1 almost no shift, but it gave the smaller shift of Si–H in silicon the wrong sign. All are lines of O, C, Si, Ge or As, so no metal's line was checked, and none was measured at a lone defect in a bulk crystal. They are of the same bond at a surface, at an interface or in a film, where its strain, screening and charge differ. Our shift was too large in 13 of the 14 where our defect was charged (mostly O–H), and too small in 15 of the 22 where it was neutral. On 6 shifts between two forms of a guest, mostly in heavily doped or implanted samples, r²SCAN's mean miss was 2.55 eV (89%), with every sign right. Most of that miss is from two shifts in SiO₂ between forms of opposite charge, which it made about 2.5 times too large.", "known_error": "In our tests in r²SCAN, a cell about twice as large moved 35 shifts at 16 charged defects by a mean 0.02 eV (1.5% of their mean size) and at most 0.08, and 12 shifts at 6 neutral ones by a mean 0.04 eV (6%) and at most 0.15, at a deep defect in silicon. A cutoff of 600 eV with harder PAW files for the light elements moved 20 shifts by a mean 0.01 eV (0.7%). Like atoms' core levels in the perfect cells differ by up to 0.04 eV, and mostly by under 0.01, so a shift of under 0.1 eV means little. Searching 61 defects again, with three times the random moves, found a lower state at 7 of their 183 stable charges (4%).", "notes": ["A list of an atom's neighbours stops at twelve or fourteen, and may skip mere contacts, so more atoms can lie within its range of lengths.", "H has no core level.", "In our tests on a few gas molecules, the frozen core of this PAW file for Si made Si 2p shifts about 10% larger than all-electron ΔSCF's in PySCF with bonds to F or Cl, and about 20% with bonds to O."], "lines": [{"line": "Si 2p", "atom": "Si2", "which": "the defect's own Si", "neighbours_in_r²SCAN": "3 O at 1.71 to 1.81 Å and 1 La at 3.22 Å", "Bader_charge_in_r²SCAN_e": 1.77, "against": "the line of Si_La(+1) in the same crystal", "shift_eV": {"r²SCAN": -1.78, "HSE06": -1.74, "PBEsol": -1.52}, "agreement_between_methods": "The three methods agree on the sign. They span 0.26 eV, or 15% of their mean size.", "parts_in_r²SCAN_eV": {"initial_state": -1.18, "screening": -0.6}, "alignment_and_images_included_in_r²SCAN_eV": -0.23, "reference_sites_in_r²SCAN": [{"neighbours": "4 O at 1.65 to 1.68 Å", "Bader_charge_e": 3.15}]}, {"line": "O 1s", "atom": "O4", "which": "the O whose bonds the defect changes most, or one of several such, which is on or near a site of its own, 1.7 Å from the nearest part of the defect", "neighbours_in_r²SCAN": "1 Si at 1.72 Å and 3 La at 2.50 to 2.77 Å", "Bader_charge_in_r²SCAN_e": -1.55, "against": "the line of O on the same kind of site in the perfect crystal", "shift_eV": {"r²SCAN": 0.54, "HSE06": 0.52, "PBEsol": 0.46}, "shift_from_the_mean_line_of_all_its_sites_eV": {"r²SCAN": 0.67, "HSE06": 0.65, "PBEsol": 0.59}, "agreement_between_methods": "The three methods agree on the sign. They span 0.08 eV, or 16% of their mean size.", "parts_in_r²SCAN_eV": {"initial_state": 0.31, "screening": 0.23}, "alignment_and_images_included_in_r²SCAN_eV": -0.26, "reference_sites_in_r²SCAN": [{"share": 0.33, "neighbours": "6 La at 2.73 Å", "Bader_charge_e": -1.44, "shift_from_the_mean_eV": -0.26}, {"is_this_atom's": true, "share": 0.67, "neighbours": "4 La at 2.37 to 2.45 Å", "Bader_charge_e": -1.36, "shift_from_the_mean_eV": 0.13}]}, {"line": "O 1s", "atom": "O19", "which": "of the O at and around the defect, the one with the largest initial-state shift, which is on or near a site of its own, 3.5 Å from the nearest part of the defect", "neighbours_in_r²SCAN": "3 La at 2.28 to 2.33 Å", "Bader_charge_in_r²SCAN_e": -1.34, "against": "the line of O on the same kind of site in the perfect crystal", "shift_eV": {"r²SCAN": -0.61, "HSE06": -0.66, "PBEsol": -0.6}, "shift_from_the_mean_line_of_all_its_sites_eV": {"r²SCAN": -0.48, "HSE06": -0.53, "PBEsol": -0.47}, "agreement_between_methods": "The three methods agree on the sign. They span 0.06 eV, or 10% of their mean size.", "parts_in_r²SCAN_eV": {"initial_state": -0.52, "screening": -0.09}, "alignment_and_images_included_in_r²SCAN_eV": -0.25, "reference_sites_in_r²SCAN": [{"share": 0.33, "neighbours": "6 La at 2.73 Å", "Bader_charge_e": -1.44, "shift_from_the_mean_eV": -0.26}, {"is_this_atom's": true, "share": 0.67, "neighbours": "4 La at 2.37 to 2.45 Å", "Bader_charge_e": -1.36, "shift_from_the_mean_eV": 0.13}]}], "structure_in_r²SCAN": {"shape": "One H lies between the sites, with 5 La at 2.47 to 2.90 Å and 7 O at 2.53 to 2.84 Å. One Si lies 0.93 Å from a 7-fold site of La, with 3 O at 1.71 to 1.81 Å and 1 La at 3.22 Å. Those two atoms are 4.29 Å apart. Of the host's other atoms, these have drawn together: O–La from 3.68 to 2.65 Å.", "largest_force_eV_per_Å": 0.03, "triplet_above_the_closed_shell_at_this_structure_and_k_point_eV": 2.42, "nearest_and_most_shifted_atoms": {"columns": "atom, x, y and z (Å from the defect's middle), Bader charge (e), and initial-state shift (eV; La 3d, O 1s and Si 2p) from its own site in the perfect crystal, or for one of the defect's own atoms from its reference", "rows": ["H1 1.499 1.275 -0.859 -0.61 –", "Si2 -1.499 -1.275 0.859 +1.77 -1.18", "O3 -0.588 -0.211 -0.129 -1.55 +0.33", "O4 -1.968 -2.621 -0.111 -1.55 +0.31", "O5 -0.129 -2.039 1.772 -1.56 +0.52", "La6 1.776 -0.831 0.411 +2.06 -0.11", "La7 -0.293 2.420 0.416 +2.07 +0.07", "O8 1.792 -0.971 -1.986 -1.36 -0.16", "O9 -0.400 2.513 -2.014 -1.36 -0.15", "La10 -0.124 0.266 -2.597 +2.07 -0.05", "O11 1.616 3.754 -0.126 -1.36 -0.13", "O12 3.793 0.264 -0.134 -1.36 -0.11", "La13 3.586 2.537 0.435 +2.07 +0.00", "O14 3.681 2.598 -1.966 -1.36 -0.13", "O15 1.580 1.378 1.975 -1.44 -0.05", "La16 1.657 3.616 -2.567 +2.08 +0.00", "O17 -4.538 -2.199 2.077 -1.41 -0.45", "O18 -2.116 1.900 2.061 -1.41 -0.50", "O19 -4.311 0.398 -0.267 -1.34 -0.52", "O20 -2.209 -0.755 -2.885 -1.36 -0.48", "La21 1.769 -3.184 -2.645 +2.07 -0.39", "La22 -2.244 3.771 -2.678 +2.08 -0.38", "La23 5.667 3.693 -2.630 +2.08 -0.34"]}, "references": {"Si_La(+1)": "One Si lies 0.91 Å from a 7-fold site of La, with 4 O at 1.65 to 1.68 Å."}, "primitive_cell_Å": ["3.9352 0.0000 0.0000", "-1.9676 3.4080 0.0000", "0.0000 0.0000 6.1270"], "supercell_matrix": [[2, 4, 0], [2, -2, 0], [-1, -2, -2]], "nearest_image_Å": 13.6}, "run_times": ["r²SCAN relaxation in VASP, with core levels and a triplet's single point, 2 runs (120 to 121 atoms): 2,745 to 3,399 s each on 16 vCPUs (AMD EPYC, Intel Xeon).", "r²SCAN relaxation of the perfect cell in VASP, with core levels (120 atoms): 1,021 s on 16 vCPUs (AMD EPYC).", "r²SCAN single point in VASP, and its Bader charges in critic2, 3 runs (120 to 121 atoms): 353 to 1,953 s each on 16 vCPUs (AMD EPYC).", "r²SCAN single points without a core hole and with each, in VASP, from a semilocal warm-up, 3 runs (120 to 121 atoms): 1,873 to 3,464 s each on 16 vCPUs (AMD EPYC).", "HSE06 single point without a core hole, in VASP, from a semilocal warm-up, 3 runs (120 to 121 atoms): 1,589 to 1,659 s each on 16 vCPUs (AMD EPYC, Intel Xeon).", "HSE06 single point with a core hole, in VASP, from a semilocal warm-up, 6 runs (120 to 121 atoms): 1,027 to 2,125 s each on 16 vCPUs (AMD EPYC, Intel Xeon).", "PBEsol single points without a core hole and with each, in VASP, from a semilocal warm-up, 3 runs (120 to 121 atoms): 431 to 1,007 s each on 16 vCPUs (AMD EPYC).", "PBEsol single point without a core hole, in VASP, from a semilocal warm-up (120 atoms): 292 s on 16 vCPUs (AMD EPYC)."]}